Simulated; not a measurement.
{"formula": "In6.25Ga0.75Te10", "space_group": "R32", "property": "random alloy", "of": {"alloy": "(In1-xGax)7Te10", "x": 0.107}, "method": {"name": "r²SCAN+rVV10 on a special quasirandom cell of 68 atoms, at 0 K and without the entropy of mixing; the gap is HSE06's without spin–orbit coupling, self-consistent on one k-point, plus what a dense mesh adds in the end members, and with degenerate band edges averaged", "program": "The DFT code, and icet 4.0 for the arrangement", "known_error": "In our tests on 150 semiconductors to which it gave 1 to 4 eV, HSE06 missed the measured gap by 0.3 eV on average, and was up to about 1 eV too narrow in ionic ones."}, "notes": ["A point with no name holds a band edge of an end member, and in the alloy may lie on a valley's slope.", "The gap with spin–orbit coupling is HSE06's, less the 0.08 eV that the coupling takes from the end members' gaps in r²SCAN+rVV10, in proportion.", "In our tests two codes' mixing energies differed by up to 1.3 meV per atom, which here would be 0.03 eV in the interaction parameter.", "The cell holds only 3 Ga atoms, so it is a rough stand-in for a random alloy, above all for the bowing.", "In so small a cell the nearest of the shared sites are filled in an ordered way, and not at random.", "The distances are means over each shared site's 4 nearest atoms.", "Ga could take 3 kinds of site, and which it prefers wasn't sought.", "The formation energy is relative to α-Ga, fcc In and trigonal Te.", "Coordinates of k are in the reciprocal axes of the conventional cell."], "caution": "Some of these results are doubtful; see the notes after them.", "structure": {"cell": {"a": 14.95, "c": 18.864}, "sites": [[{"In": 0.893, "Ga": 0.107}, "6c", 0, 0, 0.0717], [{"In": 0.893, "Ga": 0.107}, "18f", -0.0017, 0.579, 0.2513], [{"In": 0.893, "Ga": 0.107}, "18f", 0.0829, 0.8883, 0.2697], ["Te", "6c", 0, 0, 0.336], ["Te", "9d", 0.403, 0, 0], ["Te", "9e", 0.8356, 0, 0.5], ["Te", "18f", 0.0301, 0.5643, 0.3981], ["Te", "18f", 0.0449, 0.1911, 0.1288]], "relaxed_in": "r²SCAN+rVV10", "starting_structure": "one between the relaxed In7Te10 and Ga7Te10, both begun in the structure of In7Te10, which is a measured one from the Crystallography Open Database"}, "values": {"band_gap_eV": 1.76, "band_gap_with_spin_orbit_eV": 1.68, "gap_type": null, "valence_top_at": "near k = (0.33, 0, 0)", "conduction_bottom_at": "Γ", "least_direct_gap_eV": 1.77, "gaps_to_the_conduction_edge_at_other_points_eV": {"zone-boundary point k = (0.5, 0, 0.5)": 1.82, "near k = (0, 0.6, 0.48)": 1.83}, "bowing_at_this_x_eV": -0.18, "end_members_gaps_in_this_structure_eV": {"In7Te10": 1.72, "Ga7Te10": 1.59}, "mixing_energy_meV_per_atom": 1.6, "interaction_parameter_eV_per_shared_site": 0.041, "formation_energy_eV_per_atom": -0.419, "density_g_per_cm3": 5.58, "volume_Å3_per_atom": 35.8, "volume_above_vegards_law_percent": 0.1, "mean_nearest_neighbour_distances_Å": {"In–In": 2.76, "In–Ga": 2.65, "In–Te": 2.82, "Ga–Te": 2.66}}, "ground_state": {"method": "r²SCAN+rVV10", "program": "dft", "energy_above_hull_meV_per_atom": 2}, "notes_on_the_results": {"notes": ["The direct and indirect gaps are too close to tell which is the smaller.", "The bowing is of the gap from near k = (0.33, 0, 0) to Γ, which is 1.72 eV in In7Te10 and 1.92 in Ga7Te10.", "The structure is the supercell's average, in In7Te10's symmetry, and the atoms lie up to 0.22 Å from its sites. A learned potential took the relaxation's first steps, and DFT finished it."]}, "run_times": {"this_property": ["The learned potential PET-MAD, first guess at the structure, which DFT may not use, 2 runs (34 atoms): 11 to 15 s each on 4 vCPUs (AMD EPYC).", "r²SCAN+rVV10 single point (34 atoms, 3×3×3 k-mesh, spin-polarised): 28 s on 16 vCPUs (AMD EPYC).", "r²SCAN+rVV10 single point (34 atoms, 9 k-points): 32 s on 4 vCPUs (AMD EPYC).", "r²SCAN+rVV10 relaxation, 2 runs (34 atoms): 28 s (32 k-points, 2 steps) and 71 s (3×3×3 k-mesh, 9 steps) on 16 vCPUs.", "r²SCAN+rVV10 single point with band energies, 3 runs (34 atoms, 3×3×3 k-mesh): from 35 s (bands at 25 k-points) to 60 s (bands at 31 k-points) on 16 vCPUs (AMD EPYC), summing to 2.2 min.", "r²SCAN+rVV10+SOC single point with band energies (34 atoms, 9 k-points, bands at 9 k-points): 64 s on 16 vCPUs (AMD EPYC).", "r²SCAN+rVV10 single point, 5 runs (34 atoms): from 16 s (16 k-points) to 35 s (3×3×3 k-mesh, spin-polarised) on 16 vCPUs (AMD EPYC), summing to 2.2 min.", "r²SCAN+rVV10 relaxation, 3 runs: from 22 s (34 atoms, 2×2×2 k-mesh, 7 steps) to 2.0 min (68 atoms, 2×2×2 k-mesh, 6 steps) on 16 vCPUs (AMD EPYC), summing to 3.1 min.", "r²SCAN+rVV10 single point with band energies, 6 runs: from 11 s (34 atoms, 2 k-points, bands at 4 k-points) to 60 s (68 atoms, 1 k-point, bands at 10 k-points) on 16 vCPUs (AMD EPYC), summing to 3.6 min.", "The learned potential PET-MAD, relaxations of the shaken end members, with the choice of their supercell (68 atoms): 51 s on 4 vCPUs (AMD EPYC).", "HSE06 single point with band energies, 2 runs (34 atoms, bands at 4 k-points): 93 s (4 k-points) and 1.9 min (2×2×2 k-mesh) on 32 vCPUs (AMD EPYC).", "HSE06 single point with band energies, 2 runs (34 atoms, 2 k-points, bands at 4 k-points): 5.6 to 8.4 min each on 16 vCPUs (AMD EPYC).", "icet and the learned potential PET-MAD, search for a special quasirandom structure, and its relaxation to start DFT from (68 atoms): 65 s on 4 vCPUs (AMD EPYC).", "r²SCAN+rVV10+SOC single point with band energies, 2 runs (34 atoms, 2 k-points, bands at 4 k-points): 50 to 60 s each on 16 vCPUs (AMD EPYC).", "HSE06 single point with unfolded bands (68 atoms, 1 k-point, bands at 4 k-points): 22 min on 32 vCPUs (AMD EPYC).", "Together these used 22 vCPU-hours.", "Of these, the runs added for a random alloy's supercell (methods run: a learned potential, r²SCAN+rVV10, HSE06, r²SCAN+rVV10+SOC) used 22 vCPU-hours.", "A calculation may also rest on runs that weren't added for it.", "Its runs, timed or not, include those on its pure end members."]}}